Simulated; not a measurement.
{"formula": "La2MgTiO6", "space_group": "P2_1/c", "property": "relaxed structure and ground state", "method": {"name": "vdW-DF3-opt2", "program": "VASP 6.6.1", "in_general": "The crystal is relaxed with density functional theory in VASP, a plane-wave PAW code, using vdW-DF3-opt2, a nonlocal van der Waals functional, with spin. DFT starts from a learned potential's guess (PET-MAD or PET-OMat) where that lies near the starting structure, and from the starting structure too where the guess goes far. A few collinear magnetic orders are tried wherever a moment survives, and the relaxation keeps the starting symmetry unless such an order lowers it. All this is at 0 K, for perfectly ordered crystals, without zero-point energy, spin–orbit coupling or a Hubbard U. VASP gives the energies, forces and stresses, and our own optimiser moves the atoms and the cell, with the stress corrected for the finite cutoff."}, "values": {"volume_Å3_per_atom": 12.18, "density_g_per_cm3": 6.08, "formation_energy_eV_per_atom": -3.512, "band_gap_eV": 3.22, "least_direct_gap_eV": 3.22, "magnetic_order": "none"}, "structure": {"cell": {"a": 5.551, "b": 5.59, "c": 9.608, "beta": 125.2}, "sites": [["La", "4e", 0.256, 0.035, 0.7494], ["Mg", "2a", 0, 0, 0], ["Ti", "2d", 0.5, 0, 0.5], ["O", "4e", 0.1783, 0.0186, 0.2567], ["O", "4e", 0.2604, 0.7057, 0.0406], ["O", "4e", 0.3375, 0.2182, 0.0425]], "relaxed_in": "vdW-DF3-opt2", "starting_structure": "a measured one from the Crystallography Open Database", "before_relaxation": {"space_group": "P2_1/c", "cell": {"a": 5.547, "b": 5.562, "c": 9.603, "beta": 125.24}, "sites": [["La", "4e", 0.2562, 0.0296, 0.7504], ["Mg", "2a", 0, 0, 0], ["Ti", "2d", 0.5, 0, 0.5], ["O", "4e", 0.1819, 0.0136, 0.2556], ["O", "4e", 0.2623, 0.7013, 0.0328], ["O", "4e", 0.3345, 0.2379, 0.0552]]}}, "measured": ["Measured at an unlisted temperature: a = 5.547 Å, b = 5.562 Å, c = 9.603 Å and β = 125.24° (Lee et al., Journal of Materials Science. Letters 19, 131, 2000; COD 1521493). The relaxed volume is 0.7% larger. In the measured cell, the relaxed fractional coordinates put every atom within 0.18 Å of its measured place."], "notes_on_the_results": {"notes": ["Relaxed La₂MgTiO₆: space group P2_1/c, 20 atoms in the primitive cell, 12.18 Å³ per atom, 6.08 g/cm³", "Neighbours: La has 10 O (8 at 2.40 to 2.78 and 2 at 3.13 to 3.19 Å) [2 more O at 3.34 to 3.35 Å]. Mg has 6 O (2 at 2.06 and 4 at 2.07 Å) [MgO₆ octahedron]. Ti has 6 O (4 at 1.96 and 2 at 1.97 Å) [TiO₆ octahedron]. O1 has 1 Ti at 1.96 Å, 1 Mg at 2.06 Å and 4 La (2 at 2.40 to 2.54 and 2 at 3.13 to 3.19 Å). O2 has 1 Ti at 1.96 Å, 1 Mg at 2.07 Å and 3 La (1 at 2.43, 1 at 2.67 and 1 at 2.77 Å). O3 has 1 Ti at 1.97 Å, 1 Mg at 2.07 Å and 3 La (1 at 2.43, 1 at 2.66 and 1 at 2.78 Å). The shortest La–Mg distance is 3.25 Å, La–Ti 3.26 Å, La–La 3.89 Å and Mg–Ti 3.93 Å.", "Formation energy: −3.512 eV per atom, from double hcp La (space group P6_3/mmc), hcp Mg (space group P6_3/mmc), ω-Ti (space group P6/mmm; vdW-DF3-opt2 puts this form 12 meV per atom lower than hcp Ti) and O₂ molecules.", "Magnetism: no moments survive from a start with parallel spins.", "Band gap (vdW-DF3-opt2): 3.22 eV, direct, at Γ."]}, "run_times": {"this_calculation": ["VASP, vdW-DF3-opt2 single point, 2 runs (20 atoms): 58 s (24 k-points, spin-polarised, light settings) and 5.0 min (90 k-points) on 32 vCPUs.", "The learned potential PET-OMat, finite-difference Hessian to precondition DFT's relaxation (20 atoms): 9 s on 4 vCPUs (AMD EPYC).", "VASP, vdW-DF3-opt2 relaxation (20 atoms, 24 k-points, 3 steps): 3.6 min on 32 vCPUs (AMD EPYC).", "VASP, vdW-DF3-opt2 single point with band energies (20 atoms, 36 k-points, bands at 106 k-points): 9.4 min on 32 vCPUs (Intel Xeon).", "Together these used 10 vCPU-hours."]}}